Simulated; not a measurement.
{"material": "amorphous Al₀.₉P₀.₁O₁.₆ on 4H-SiC", "family": "amorphous insulators on GaN and silicon carbide", "design": {"channel": "4H-SiC", "host": "Al", "guest": "P", "share": 0.1, "nitrogen": 0}, "what": "one periodic stack of amorphous Al₀.₉P₀.₁O₁.₆ and 4H-SiC(0001), with two interfaces", "formula": "Al40C120H24O82P4Si120", "method": "Quenched from the melt with the learned potential PET-MAD, and partly relaxed in r²SCAN with the channel's inner planes held. The barriers use this stack's line-up, HSE06 edges for the channel, and dielectric-dependent PBE0 edges for the vibrating glass. The channel is two mirrored halves, whose backs are capped with hydrogen and face each other across a gap.", "check_against_measurements": {"summary": "Barriers for holes were compared with 18 photoemission values from three groups, mostly of simple oxides on GaN. A change of insulator within one group's values was 0.63 eV off, against 1.03 eV for predicting no change, but among the metal oxides alone it was hardly better than predicting no change. Barriers for electrons failed the same check (1.6 eV off, no better than no change), and oxynitrides, the interface's own dipole and the other properties are unchecked.", "properties": {"barrier for holes": {"bar": "missed, with an error in a change of 0.63 eV, where 0.5 was allowed and predicting no change gives 1.03", "least_change_taken_as_resolved": "0.65 eV"}}, "failed": {"barrier for electrons": "an error in a change of 1.63 eV, against a bar of 0.50 and 1.60 for predicting no change"}}, "known_limit": "Against 12 measured cases on GaN and SiC, ten of this method's conduction edges were within about 0.8 eV, as often high as low. MgO's was about 3 eV too low, and that of an oxide of Al and Ti 1.5 eV too high. So a change in the barrier for electrons between insulators was no better than predicting none.", "caveats": ["By our own rule, a cell is partly crystallised if its cations' strongest Bragg peak is over half a perfect crystal's. Glassy ones have 0.15 to 0.4 of it, and some lie between.", "The hybrid's gaps of these glasses can miss those of real films by about 2 eV either way. Silica's is 9.9 eV against a measured 8.9 (Afanas'ev and Stesmans, 2000), and MgO's barriers on GaN are 2.3 eV for holes and 0.1 for electrons, against a measured 1.2 and 2.8 (Supardan and colleagues, 2019)."], "against_photoemission": "This very pair wasn't compared. In the check's Al₂O₃ on 4H-SiC, the insulator's conduction edge over the channel's valence edge is 0.82 eV below one group's measured value, and the barrier for holes is 0.71 eV above one group's measured value. This design may miss by another amount.", "quench_ps": 13.8, "partly_crystallised": false, "strongest_bragg_peak_of_the_cations": 0.317, "barriers_ev": {"electrons": 1.247, "holes": 3.197}, "r2scan_gap_at_one_k_point_ev": 2.796, "largest_force_left_ev_angstrom": 0.115, "structure_from_learned_potential": {"lattice_angstrom": [[9.228, 5.328, 0.0], [-9.228, 5.328, 0.0], [0.0, 0.0, 44.577]], "sites_fractional": [["Si", 0.9969, 0.5056, 0.6156], ["Si", 0.1655, 0.8414, 0.6146], ["Si", 0.9911, 0.004, 0.615], ["Si", 0.1598, 0.3392, 0.616], ["Si", 0.337, 0.6742, 0.6141], ["Si", 0.3251, 0.1653, 0.6138], ["Si", 0.4957, 0.5024, 0.6141], ["Si", 0.6616, 0.8403, 0.6129], ["Si", 0.4984, 0.0066, 0.6131], ["Si", 0.6595, 0.3357, 0.6157], ["Si", 0.8344, 0.6777, 0.6182], ["Si", 0.8293, 0.1737, 0.6146], ["C", 0.1661, 0.6718, 0.6017], ["C", 0.3319, 0.0047, 0.5996], ["C", 0.1605, 0.1705, 0.6019], ["C", 0.3298, 0.5028, 0.6009], ["C", 0.4973, 0.8401, 0.5989], ["C", 0.4945, 0.3349, 0.6008], ["C", 0.6645, 0.6708, 0.602], ["C", 0.8296, 0.0068, 0.5999], ["C", 0.6648, 0.1737, 0.6004], ["C", 0.8284, 0.5057, 0.603], ["C", 0.9969, 0.8393, 0.601], ["C", 0.9957, 0.3381, 0.6006], ["Si", 0.1666, 0.6674, 0.5588], ["Si", 0.333, 0.0006, 0.5578], ["Si", 0.1652, 0.1672, 0.5587], ["Si", 0.3324, 0.5002, 0.5584], ["Si", 0.4993, 0.8344, 0.5574], ["Si", 0.4993, 0.3334, 0.5583], ["Si", 0.6668, 0.6672, 0.5588], ["Si", 0.8331, 0.0014, 0.5579], ["Si", 0.6668, 0.1682, 0.5581], ["Si", 0.8323, 0.5013, 0.5594], ["Si", 0.9991, 0.8341, 0.5587], ["Si", 0.9993, 0.334, 0.5584], ["C", 0.1667, 0.5, 0.5443], ["C", 0.3333, 0.8333, 0.5443], ["C", 0.1667, 1.0, 0.5443], ["C", 0.3333, 0.3333, 0.5443], ["C", 0.5, 0.6667, 0.5443], ["C", 0.5, 0.1667, 0.5443], ["C", 0.6667, 0.5, 0.5443], ["C", 0.8333, 0.8333, 0.5443], ["C", 0.6667, 1.0, 0.5443], ["C", 0.8333, 0.3333, 0.5443], ["C", 0.0, 0.6667, 0.5443], ["C", 0.0, 0.1667, 0.5443], ["Si", 0.1667, 0.5, 0.5018], ["Si", 0.3333, 0.8333, 0.5018], ["Si", 0.1667, 1.0, 0.5018], ["Si", 0.3333, 0.3333, 0.5018], ["Si", 0.5, 0.6667, 0.5018], ["Si", 0.5, 0.1667, 0.5018], ["Si", 0.6667, 0.5, 0.5018], ["Si", 0.8333, 0.8333, 0.5018], ["Si", 0.6667, 1.0, 0.5018], ["Si", 0.8333, 0.3333, 0.5018], ["Si", 0.0, 0.6667, 0.5018], ["Si", 0.0, 0.1667, 0.5018], ["C", 0.1667, 0.6667, 0.4876], ["C", 0.3333, 0.0, 0.4876], ["C", 0.1667, 0.1667, 0.4876], ["C", 0.3333, 0.5, 0.4876], ["C", 0.5, 0.8333, 0.4876], ["C", 0.5, 0.3333, 0.4876], ["C", 0.6667, 0.6667, 0.4876], ["C", 0.8333, 0.0, 0.4876], ["C", 0.6667, 0.1667, 0.4876], ["C", 0.8333, 0.5, 0.4876], ["C", 0.0, 0.8333, 0.4876], ["C", 0.0, 0.3333, 0.4876], ["Si", 0.1667, 0.6667, 0.4453], ["Si", 0.3333, 0.0, 0.4453], ["Si", 0.1667, 0.1667, 0.4453], ["Si", 0.3333, 0.5, 0.4453], ["Si", 0.5, 0.8333, 0.4453], ["Si", 0.5, 0.3333, 0.4453], ["Si", 0.6667, 0.6667, 0.4453], ["Si", 0.8333, 0.0, 0.4453], ["Si", 0.6667, 0.1667, 0.4453], ["Si", 0.8333, 0.5, 0.4453], ["Si", 0.0, 0.8333, 0.4453], ["Si", 0.0, 0.3333, 0.4453], ["C", 1.0, 0.5, 0.4313], ["C", 0.1667, 0.8333, 0.4313], ["C", 0.0, 0.0, 0.4313], ["C", 0.1667, 0.3333, 0.4313], ["C", 0.3333, 0.6667, 0.4313], ["C", 0.3333, 0.1667, 0.4313], ["C", 0.5, 0.5, 0.4313], ["C", 0.6667, 0.8333, 0.4313], ["C", 0.5, 1.0, 0.4313], ["C", 0.6667, 0.3333, 0.4313], ["C", 0.8333, 0.6667, 0.4313], ["C", 0.8333, 0.1667, 0.4313], ["Si", 1.0, 0.5, 0.3888], ["Si", 0.1667, 0.8333, 0.3888], ["Si", 0.0, 0.0, 0.3888], ["Si", 0.1667, 0.3333, 0.3888], ["Si", 0.3333, 0.6667, 0.3888], ["Si", 0.3333, 0.1667, 0.3888], ["Si", 0.5, 0.5, 0.3888], ["Si", 0.6667, 0.8333, 0.3888], ["Si", 0.5, 1.0, 0.3888], ["Si", 0.6667, 0.3333, 0.3888], ["Si", 0.8333, 0.6667, 0.3888], ["Si", 0.8333, 0.1667, 0.3888], ["C", 0.1667, 0.6667, 0.3747], ["C", 0.3333, 0.0, 0.3747], ["C", 0.1667, 0.1667, 0.3747], ["C", 0.3333, 0.5, 0.3747], ["C", 0.5, 0.8333, 0.3747], ["C", 0.5, 0.3333, 0.3747], ["C", 0.6667, 0.6667, 0.3747], ["C", 0.8333, 0.0, 0.3747], ["C", 0.6667, 0.1667, 0.3747], ["C", 0.8333, 0.5, 0.3747], ["C", 0.0, 0.8333, 0.3747], ["C", 0.0, 0.3333, 0.3747], ["H", 0.1667, 0.6667, 0.3507], ["H", 0.3333, 0.0, 0.3507], ["H", 0.1667, 0.1667, 0.3507], ["H", 0.3333, 0.5, 0.3507], ["H", 0.5, 0.8333, 0.3507], ["H", 0.5, 0.3333, 0.3507], ["H", 0.6667, 0.6667, 0.3507], ["H", 0.8333, 0.0, 0.3507], ["H", 0.6667, 0.1667, 0.3507], ["H", 0.8333, 0.5, 0.3507], ["H", 0.0, 0.8333, 0.3507], ["H", 0.0, 0.3333, 0.3507], ["Si", 0.0037, 0.4989, 0.0001], ["Si", 0.1735, 0.8412, 0.001], ["Si", 0.0042, 0.004, 0.0012], ["Si", 0.1683, 0.3335, 0.0015], ["Si", 0.3359, 0.6662, 0.9989], ["Si", 0.3382, 0.1722, 0.0002], ["Si", 0.505, 0.5009, 0.9992], ["Si", 0.6647, 0.8312, 0.9981], ["Si", 0.5009, 0.9988, 0.0009], ["Si", 0.676, 0.3331, 0.9992], ["Si", 0.8462, 0.6669, 0.9968], ["Si", 0.8354, 0.1645, 0.0003], ["C", 0.1696, 0.6689, 0.0127], ["C", 0.337, 0.0055, 0.0146], ["C", 0.1707, 0.1692, 0.0151], ["C", 0.3359, 0.5011, 0.0138], ["C", 0.4997, 0.8303, 0.0145], ["C", 0.5068, 0.3345, 0.0132], ["C", 0.6751, 0.6681, 0.0115], ["C", 0.8341, 0.9982, 0.0133], ["C", 0.6698, 0.165, 0.0142], ["C", 0.8392, 0.5014, 0.0138], ["C", 0.0039, 0.8363, 0.0138], ["C", 0.001, 0.3327, 0.0148], ["Si", 0.1672, 0.667, 0.0561], ["Si", 0.3339, 0.0012, 0.0568], ["Si", 0.1675, 0.1672, 0.057], ["Si", 0.3341, 0.5008, 0.0563], ["Si", 0.4997, 0.8321, 0.0564], ["Si", 0.5014, 0.3334, 0.056], ["Si", 0.6687, 0.6671, 0.0552], ["Si", 0.8328, 0.9993, 0.0562], ["Si", 0.6674, 0.1665, 0.0564], ["Si", 0.8342, 0.5004, 0.0561], ["Si", 1.0, 0.8334, 0.0563], ["Si", 0.9996, 0.3332, 0.0568], ["C", 0.1667, 0.5, 0.0705], ["C", 0.3333, 0.8333, 0.0705], ["C", 0.1667, 1.0, 0.0705], ["C", 0.3333, 0.3333, 0.0705], ["C", 0.5, 0.6667, 0.0705], ["C", 0.5, 0.1667, 0.0705], ["C", 0.6667, 0.5, 0.0705], ["C", 0.8333, 0.8333, 0.0705], ["C", 0.6667, 1.0, 0.0705], ["C", 0.8333, 0.3333, 0.0705], ["C", 0.0, 0.6667, 0.0705], ["C", 0.0, 0.1667, 0.0705], ["Si", 0.1667, 0.5, 0.113], ["Si", 0.3333, 0.8333, 0.113], ["Si", 0.1667, 1.0, 0.113], ["Si", 0.3333, 0.3333, 0.113], ["Si", 0.5, 0.6667, 0.113], ["Si", 0.5, 0.1667, 0.113], ["Si", 0.6667, 0.5, 0.113], ["Si", 0.8333, 0.8333, 0.113], ["Si", 0.6667, 1.0, 0.113], ["Si", 0.8333, 0.3333, 0.113], ["Si", 0.0, 0.6667, 0.113], ["Si", 0.0, 0.1667, 0.113], ["C", 0.1667, 0.6667, 0.1271], ["C", 0.3333, 0.0, 0.1271], ["C", 0.1667, 0.1667, 0.1271], ["C", 0.3333, 0.5, 0.1271], ["C", 0.5, 0.8333, 0.1271], ["C", 0.5, 0.3333, 0.1271], ["C", 0.6667, 0.6667, 0.1271], ["C", 0.8333, 0.0, 0.1271], ["C", 0.6667, 0.1667, 0.1271], ["C", 0.8333, 0.5, 0.1271], ["C", 0.0, 0.8333, 0.1271], ["C", 0.0, 0.3333, 0.1271], ["Si", 0.1667, 0.6667, 0.1695], ["Si", 0.3333, 0.0, 0.1695], ["Si", 0.1667, 0.1667, 0.1695], ["Si", 0.3333, 0.5, 0.1695], ["Si", 0.5, 0.8333, 0.1695], ["Si", 0.5, 0.3333, 0.1695], ["Si", 0.6667, 0.6667, 0.1695], ["Si", 0.8333, 0.0, 0.1695], ["Si", 0.6667, 0.1667, 0.1695], ["Si", 0.8333, 0.5, 0.1695], ["Si", 0.0, 0.8333, 0.1695], ["Si", 0.0, 0.3333, 0.1695], ["C", 1.0, 0.5, 0.1834], ["C", 0.1667, 0.8333, 0.1834], ["C", 0.0, 0.0, 0.1834], ["C", 0.1667, 0.3333, 0.1834], ["C", 0.3333, 0.6667, 0.1834], ["C", 0.3333, 0.1667, 0.1834], ["C", 0.5, 0.5, 0.1834], ["C", 0.6667, 0.8333, 0.1834], ["C", 0.5, 1.0, 0.1834], ["C", 0.6667, 0.3333, 0.1834], ["C", 0.8333, 0.6667, 0.1834], ["C", 0.8333, 0.1667, 0.1834], ["Si", 1.0, 0.5, 0.2259], ["Si", 0.1667, 0.8333, 0.2259], ["Si", 0.0, 0.0, 0.2259], ["Si", 0.1667, 0.3333, 0.2259], ["Si", 0.3333, 0.6667, 0.2259], ["Si", 0.3333, 0.1667, 0.2259], ["Si", 0.5, 0.5, 0.2259], ["Si", 0.6667, 0.8333, 0.2259], ["Si", 0.5, 1.0, 0.2259], ["Si", 0.6667, 0.3333, 0.2259], ["Si", 0.8333, 0.6667, 0.2259], ["Si", 0.8333, 0.1667, 0.2259], ["C", 0.1667, 0.6667, 0.2401], ["C", 0.3333, 0.0, 0.2401], ["C", 0.1667, 0.1667, 0.2401], ["C", 0.3333, 0.5, 0.2401], ["C", 0.5, 0.8333, 0.2401], ["C", 0.5, 0.3333, 0.2401], ["C", 0.6667, 0.6667, 0.2401], ["C", 0.8333, 0.0, 0.2401], ["C", 0.6667, 0.1667, 0.2401], ["C", 0.8333, 0.5, 0.2401], ["C", 0.0, 0.8333, 0.2401], ["C", 0.0, 0.3333, 0.2401], ["H", 0.1667, 0.6667, 0.2641], ["H", 0.3333, 0.0, 0.2641], ["H", 0.1667, 0.1667, 0.2641], ["H", 0.3333, 0.5, 0.2641], ["H", 0.5, 0.8333, 0.2641], ["H", 0.5, 0.3333, 0.2641], ["H", 0.6667, 0.6667, 0.2641], ["H", 0.8333, 0.0, 0.2641], ["H", 0.6667, 0.1667, 0.2641], ["H", 0.8333, 0.5, 0.2641], ["H", 0.0, 0.8333, 0.2641], ["H", 0.0, 0.3333, 0.2641], ["O", 0.2426, 0.3348, 0.8076], ["Al", 0.1796, 0.4835, 0.9401], ["Al", 0.2766, 0.9918, 0.6789], ["O", 0.2061, 0.6833, 0.7486], ["Al", 0.8946, 0.8278, 0.8247], ["O", 0.9109, 0.9053, 0.8601], ["O", 0.2627, 0.4263, 0.745], ["O", 0.975, 0.7895, 0.7524], ["O", 0.6559, 0.009, 0.693], ["O", 0.376, 0.6877, 0.6502], ["O", 0.5387, 0.8356, 0.7929], ["O", 0.4656, 0.8766, 0.8527], ["O", 0.3295, 0.6623, 0.9605], ["Al", 0.4033, 0.4146, 0.8254], ["Al", 0.9924, 0.1512, 0.9391], ["P", 0.8917, 0.0435, 0.7822], ["Al", 0.3341, 0.8567, 0.7342], ["O", 0.9061, 0.3644, 0.7665], ["Al", 0.5006, 0.8494, 0.9454], ["Al", 0.4062, 0.5656, 0.6786], ["O", 0.0571, 0.4479, 0.813], ["Al", 0.8454, 0.3254, 0.9439], ["O", 0.5157, 0.9094, 0.9097], ["O", 0.4932, 0.4906, 0.9636], ["O", 0.519, 0.7275, 0.6986], ["O", 0.3479, 0.883, 0.6951], ["O", 0.1675, 0.157, 0.9138], ["Al", 0.0453, 0.724, 0.9386], ["O", 0.8074, 0.901, 0.8021], ["O", 0.5348, 0.3665, 0.8119], ["Al", 0.6095, 0.0317, 0.7702], ["Al", 0.7092, 0.484, 0.8278], ["Al", 0.8521, 0.4036, 0.7318], ["O", 0.5054, 0.0125, 0.6503], ["O", 0.4843, 0.484, 0.6516], ["O", 0.8524, 0.1727, 0.9626], ["O", 0.1577, 0.3299, 0.9645], ["O", 0.7633, 0.0995, 0.8733], ["O", 0.7781, 0.042, 0.7602], ["Al", 0.4642, 0.7092, 0.8603], ["Al", 0.1233, 0.7855, 0.7778], ["Al", 0.6469, 0.166, 0.6766], ["O", 0.0023, 0.4786, 0.8708], ["O", 0.8886, 0.6673, 0.9612], ["O", 0.5782, 0.0756, 0.8074], ["Al", 0.1815, 0.5261, 0.7314], ["Al", 0.0867, 0.3049, 0.8235], ["Al", 0.203, 0.9055, 0.8358], ["O", 0.7107, 0.2772, 0.7098], ["O", 0.6672, 0.7217, 0.756], ["O", 0.6421, 0.8334, 0.9622], ["O", 0.105, 0.9363, 0.6992], ["O", 0.1502, 0.3516, 0.6523], ["O", 0.0098, 0.3155, 0.9197], ["O", 0.388, 0.3983, 0.699], ["O", 0.2751, 0.6069, 0.8719], ["Al", 0.795, 0.9999, 0.671], ["Al", 0.3959, 0.3585, 0.9376], ["O", 0.4868, 0.9833, 0.9652], ["O", 0.5594, 0.1765, 0.7621], ["Al", 0.9417, 0.8586, 0.6781], ["O", 0.3539, 0.0926, 0.8241], ["O", 0.9787, 0.6065, 0.788], ["O", 0.7953, 0.3906, 0.8139], ["O", 0.0721, 0.8766, 0.9175], ["Al", 0.2182, 0.3135, 0.8878], ["O", 0.3232, 0.1762, 0.9624], ["Al", 0.3713, 0.1668, 0.8613], ["Al", 0.4465, 0.8933, 0.8151], ["Al", 0.487, 0.8554, 0.675], ["Al", 0.9141, 0.2895, 0.8838], ["O", 0.9594, 0.0005, 0.6521], ["O", 0.7063, 0.3324, 0.9637], ["O", 0.8156, 0.1686, 0.6525], ["O", 0.4503, 0.345, 0.7482], ["O", 0.5302, 0.1656, 0.8732], ["O", 0.6271, 0.3103, 0.653], ["Al", 0.5639, 0.281, 0.7314], ["Al", 0.7966, 0.6559, 0.7601], ["O", 0.1731, 0.8661, 0.6501], ["P", 0.9367, 0.4516, 0.7958], ["O", 0.059, 0.865, 0.811], ["O", 0.6302, 0.7735, 0.8758], ["O", 0.0234, 0.0273, 0.9639], ["O", 0.2035, 0.1763, 0.7271], ["Al", 0.0455, 0.9815, 0.8903], ["O", 0.8207, 0.8971, 0.7014], ["O", 0.178, 0.8624, 0.9638], ["O", 0.2658, 0.8249, 0.8067], ["O", 0.6568, 0.8596, 0.649], ["O", 0.7572, 0.652, 0.8067], ["O", 0.747, 0.4867, 0.7424], ["O", 0.8495, 0.7046, 0.6545], ["O", 0.5165, 0.9049, 0.7415], ["Al", 0.1722, 0.0216, 0.9443], ["O", 0.3521, 0.3248, 0.8615], ["O", 0.0109, 0.0431, 0.7649], ["O", 0.143, 0.7481, 0.8623], ["O", 0.2998, 0.4417, 0.917], ["O", 0.0057, 0.4296, 0.7125], ["O", 0.1986, 0.0163, 0.8675], ["O", 0.9368, 0.1618, 0.8052], ["Al", 0.0834, 0.4439, 0.6753], ["O", 0.7823, 0.3195, 0.9068], ["Al", 0.1046, 0.9799, 0.7389], ["Al", 0.6394, 0.345, 0.8924], ["Al", 0.6175, 0.7293, 0.7958], ["P", 0.1382, 0.6206, 0.8783], ["O", 0.4526, 0.1811, 0.698], ["Al", 0.4604, 0.3133, 0.6708], ["P", 0.3187, 0.3317, 0.7315], ["O", 0.0132, 0.4875, 0.962], ["O", 0.1304, 0.6371, 0.9144], ["O", 0.9057, 0.0129, 0.91], ["O", 0.322, 0.159, 0.6512], ["O", 0.0668, 0.2741, 0.8636], ["O", 0.2467, 0.5464, 0.6946], ["Al", 0.5685, 0.0221, 0.8791], ["Al", 0.6492, 0.845, 0.7254], ["O", 0.2459, 0.9431, 0.7528], ["Al", 0.5044, 0.1905, 0.7999], ["Al", 0.78, 0.9391, 0.8808], ["O", 0.4894, 0.6102, 0.8266], ["O", 0.7036, 0.481, 0.8655], ["O", 0.9969, 0.5028, 0.6517], ["O", 0.4929, 0.3247, 0.9122]]}, "structure_after_r2scan": {"lattice_angstrom": [[9.228, 5.328, 0.0], [-9.228, 5.328, 0.0], [0.0, 0.0, 44.577]], "sites_fractional": [["Si", 0.9979, 0.5024, 0.6159], ["Si", 0.1661, 0.8377, 0.6146], ["Si", 0.9918, 0.0007, 0.6149], ["Si", 0.161, 0.336, 0.6157], ["Si", 0.3375, 0.6701, 0.6141], ["Si", 0.3253, 0.1619, 0.6138], ["Si", 0.4962, 0.4985, 0.6141], ["Si", 0.662, 0.8368, 0.613], ["Si", 0.498, 0.0024, 0.6131], ["Si", 0.6601, 0.332, 0.6156], ["Si", 0.835, 0.6741, 0.6181], ["Si", 0.8297, 0.1698, 0.6146], ["C", 0.1666, 0.6687, 0.6018], ["C", 0.3322, 0.0015, 0.5996], ["C", 0.161, 0.1676, 0.6019], ["C", 0.3306, 0.4998, 0.6007], ["C", 0.4975, 0.8366, 0.599], ["C", 0.4951, 0.3319, 0.6008], ["C", 0.6647, 0.6678, 0.6021], ["C", 0.8301, 0.0034, 0.6], ["C", 0.665, 0.17, 0.6005], ["C", 0.8292, 0.5026, 0.6033], ["C", 0.9977, 0.8364, 0.601], ["C", 0.996, 0.3349, 0.6008], ["Si", 0.1668, 0.6669, 0.5589], ["Si", 0.3331, 0.0001, 0.5578], ["Si", 0.1653, 0.1666, 0.5587], ["Si", 0.3326, 0.4997, 0.5584], ["Si", 0.4993, 0.8338, 0.5575], ["Si", 0.4993, 0.3328, 0.5583], ["Si", 0.6668, 0.6666, 0.5589], ["Si", 0.8331, 0.0009, 0.558], ["Si", 0.6668, 0.1676, 0.5582], ["Si", 0.8324, 0.5006, 0.5594], ["Si", 0.9992, 0.8336, 0.5587], ["Si", 0.9992, 0.3334, 0.5585], ["C", 0.1667, 0.5, 0.5443], ["C", 0.3333, 0.8333, 0.5443], ["C", 0.1667, 1.0, 0.5443], ["C", 0.3333, 0.3333, 0.5443], ["C", 0.5, 0.6667, 0.5443], ["C", 0.5, 0.1667, 0.5443], ["C", 0.6667, 0.5, 0.5443], ["C", 0.8333, 0.8333, 0.5443], ["C", 0.6667, 1.0, 0.5443], ["C", 0.8333, 0.3333, 0.5443], ["C", 0.0, 0.6667, 0.5443], ["C", 0.0, 0.1667, 0.5443], ["Si", 0.1667, 0.5, 0.5018], ["Si", 0.3333, 0.8333, 0.5018], ["Si", 0.1667, 1.0, 0.5018], ["Si", 0.3333, 0.3333, 0.5018], ["Si", 0.5, 0.6667, 0.5018], ["Si", 0.5, 0.1667, 0.5018], ["Si", 0.6667, 0.5, 0.5018], ["Si", 0.8333, 0.8333, 0.5018], ["Si", 0.6667, 1.0, 0.5018], ["Si", 0.8333, 0.3333, 0.5018], ["Si", 0.0, 0.6667, 0.5018], ["Si", 0.0, 0.1667, 0.5018], ["C", 0.1667, 0.6667, 0.4876], ["C", 0.3333, 0.0, 0.4876], ["C", 0.1667, 0.1667, 0.4876], ["C", 0.3333, 0.5, 0.4876], ["C", 0.5, 0.8333, 0.4876], ["C", 0.5, 0.3333, 0.4876], ["C", 0.6667, 0.6667, 0.4876], ["C", 0.8333, 0.0, 0.4876], ["C", 0.6667, 0.1667, 0.4876], ["C", 0.8333, 0.5, 0.4876], ["C", 0.0, 0.8333, 0.4876], ["C", 0.0, 0.3333, 0.4876], ["Si", 0.1667, 0.6667, 0.4453], ["Si", 0.3333, 0.0, 0.4453], ["Si", 0.1667, 0.1667, 0.4453], ["Si", 0.3333, 0.5, 0.4453], ["Si", 0.5, 0.8333, 0.4453], ["Si", 0.5, 0.3333, 0.4453], ["Si", 0.6667, 0.6667, 0.4453], ["Si", 0.8333, 0.0, 0.4453], ["Si", 0.6667, 0.1667, 0.4453], ["Si", 0.8333, 0.5, 0.4453], ["Si", 0.0, 0.8333, 0.4453], ["Si", 0.0, 0.3333, 0.4453], ["C", 1.0, 0.5, 0.4313], ["C", 0.1667, 0.8333, 0.4313], ["C", 0.0, 0.0, 0.4313], ["C", 0.1667, 0.3333, 0.4313], ["C", 0.3333, 0.6667, 0.4313], ["C", 0.3333, 0.1667, 0.4313], ["C", 0.5, 0.5, 0.4313], ["C", 0.6667, 0.8333, 0.4313], ["C", 0.5, 1.0, 0.4313], ["C", 0.6667, 0.3333, 0.4313], ["C", 0.8333, 0.6667, 0.4313], ["C", 0.8333, 0.1667, 0.4313], ["Si", 1.0, 0.5, 0.3888], ["Si", 0.1667, 0.8333, 0.3888], ["Si", 0.0, 0.0, 0.3888], ["Si", 0.1667, 0.3333, 0.3888], ["Si", 0.3333, 0.6667, 0.3888], ["Si", 0.3333, 0.1667, 0.3888], ["Si", 0.5, 0.5, 0.3888], ["Si", 0.6667, 0.8333, 0.3888], ["Si", 0.5, 1.0, 0.3888], ["Si", 0.6667, 0.3333, 0.3888], ["Si", 0.8333, 0.6667, 0.3888], ["Si", 0.8333, 0.1667, 0.3888], ["C", 0.1667, 0.6667, 0.3747], ["C", 0.3333, 0.0, 0.3747], ["C", 0.1667, 0.1667, 0.3747], ["C", 0.3333, 0.5, 0.3747], ["C", 0.5, 0.8333, 0.3747], ["C", 0.5, 0.3333, 0.3747], ["C", 0.6667, 0.6667, 0.3747], ["C", 0.8333, 0.0, 0.3747], ["C", 0.6667, 0.1667, 0.3747], ["C", 0.8333, 0.5, 0.3747], ["C", 0.0, 0.8333, 0.3747], ["C", 0.0, 0.3333, 0.3747], ["H", 0.1667, 0.6667, 0.3507], ["H", 0.3333, 0.0, 0.3507], ["H", 0.1667, 0.1667, 0.3507], ["H", 0.3333, 0.5, 0.3507], ["H", 0.5, 0.8333, 0.3507], ["H", 0.5, 0.3333, 0.3507], ["H", 0.6667, 0.6667, 0.3507], ["H", 0.8333, 0.0, 0.3507], ["H", 0.6667, 0.1667, 0.3507], ["H", 0.8333, 0.5, 0.3507], ["H", 0.0, 0.8333, 0.3507], ["H", 0.0, 0.3333, 0.3507], ["Si", 0.0021, 0.4955, 0.0001], ["Si", 0.1728, 0.8371, 0.0014], ["Si", 0.0037, 0.0003, 0.0014], ["Si", 0.1673, 0.3304, 0.0015], ["Si", 0.3349, 0.6627, 0.9992], ["Si", 0.3368, 0.1683, 0.0002], ["Si", 0.504, 0.4975, 0.9992], ["Si", 0.6643, 0.8285, 0.9983], ["Si", 0.5001, 0.9958, 0.0006], ["Si", 0.6753, 0.33, 0.9991], ["Si", 0.8453, 0.6637, 0.9971], ["Si", 0.8344, 0.1609, 0.0006], ["C", 0.1686, 0.6654, 0.0128], ["C", 0.3366, 0.0024, 0.0146], ["C", 0.1698, 0.1664, 0.015], ["C", 0.3356, 0.4982, 0.0139], ["C", 0.4991, 0.8279, 0.0145], ["C", 0.506, 0.3315, 0.0131], ["C", 0.6739, 0.6652, 0.0115], ["C", 0.8339, 0.9952, 0.0134], ["C", 0.6687, 0.1618, 0.0142], ["C", 0.8379, 0.4982, 0.014], ["C", 0.0035, 0.8334, 0.0139], ["C", 0.0003, 0.3301, 0.0147], ["Si", 0.1669, 0.6663, 0.0562], ["Si", 0.3339, 0.0009, 0.0567], ["Si", 0.1674, 0.1668, 0.0569], ["Si", 0.3339, 0.5002, 0.0563], ["Si", 0.4995, 0.8317, 0.0564], ["Si", 0.5013, 0.3327, 0.0559], ["Si", 0.6686, 0.6665, 0.0551], ["Si", 0.8328, 0.9987, 0.0562], ["Si", 0.667, 0.1658, 0.0563], ["Si", 0.834, 0.4998, 0.0561], ["Si", 0.9998, 0.833, 0.0563], ["Si", 0.9995, 0.3328, 0.0567], ["C", 0.1667, 0.5, 0.0705], ["C", 0.3333, 0.8333, 0.0705], ["C", 0.1667, 1.0, 0.0705], ["C", 0.3333, 0.3333, 0.0705], ["C", 0.5, 0.6667, 0.0705], ["C", 0.5, 0.1667, 0.0705], ["C", 0.6667, 0.5, 0.0705], ["C", 0.8333, 0.8333, 0.0705], ["C", 0.6667, 1.0, 0.0705], ["C", 0.8333, 0.3333, 0.0705], ["C", 0.0, 0.6667, 0.0705], ["C", 0.0, 0.1667, 0.0705], ["Si", 0.1667, 0.5, 0.113], ["Si", 0.3333, 0.8333, 0.113], ["Si", 0.1667, 1.0, 0.113], ["Si", 0.3333, 0.3333, 0.113], ["Si", 0.5, 0.6667, 0.113], ["Si", 0.5, 0.1667, 0.113], ["Si", 0.6667, 0.5, 0.113], ["Si", 0.8333, 0.8333, 0.113], ["Si", 0.6667, 1.0, 0.113], ["Si", 0.8333, 0.3333, 0.113], ["Si", 0.0, 0.6667, 0.113], ["Si", 0.0, 0.1667, 0.113], ["C", 0.1667, 0.6667, 0.1271], ["C", 0.3333, 0.0, 0.1271], ["C", 0.1667, 0.1667, 0.1271], ["C", 0.3333, 0.5, 0.1271], ["C", 0.5, 0.8333, 0.1271], ["C", 0.5, 0.3333, 0.1271], ["C", 0.6667, 0.6667, 0.1271], ["C", 0.8333, 0.0, 0.1271], ["C", 0.6667, 0.1667, 0.1271], ["C", 0.8333, 0.5, 0.1271], ["C", 0.0, 0.8333, 0.1271], ["C", 0.0, 0.3333, 0.1271], ["Si", 0.1667, 0.6667, 0.1695], ["Si", 0.3333, 0.0, 0.1695], ["Si", 0.1667, 0.1667, 0.1695], ["Si", 0.3333, 0.5, 0.1695], ["Si", 0.5, 0.8333, 0.1695], ["Si", 0.5, 0.3333, 0.1695], ["Si", 0.6667, 0.6667, 0.1695], ["Si", 0.8333, 0.0, 0.1695], ["Si", 0.6667, 0.1667, 0.1695], ["Si", 0.8333, 0.5, 0.1695], ["Si", 0.0, 0.8333, 0.1695], ["Si", 0.0, 0.3333, 0.1695], ["C", 1.0, 0.5, 0.1834], ["C", 0.1667, 0.8333, 0.1834], ["C", 0.0, 0.0, 0.1834], ["C", 0.1667, 0.3333, 0.1834], ["C", 0.3333, 0.6667, 0.1834], ["C", 0.3333, 0.1667, 0.1834], ["C", 0.5, 0.5, 0.1834], ["C", 0.6667, 0.8333, 0.1834], ["C", 0.5, 1.0, 0.1834], ["C", 0.6667, 0.3333, 0.1834], ["C", 0.8333, 0.6667, 0.1834], ["C", 0.8333, 0.1667, 0.1834], ["Si", 1.0, 0.5, 0.2259], ["Si", 0.1667, 0.8333, 0.2259], ["Si", 0.0, 0.0, 0.2259], ["Si", 0.1667, 0.3333, 0.2259], ["Si", 0.3333, 0.6667, 0.2259], ["Si", 0.3333, 0.1667, 0.2259], ["Si", 0.5, 0.5, 0.2259], ["Si", 0.6667, 0.8333, 0.2259], ["Si", 0.5, 1.0, 0.2259], ["Si", 0.6667, 0.3333, 0.2259], ["Si", 0.8333, 0.6667, 0.2259], ["Si", 0.8333, 0.1667, 0.2259], ["C", 0.1667, 0.6667, 0.2401], ["C", 0.3333, 0.0, 0.2401], ["C", 0.1667, 0.1667, 0.2401], ["C", 0.3333, 0.5, 0.2401], ["C", 0.5, 0.8333, 0.2401], ["C", 0.5, 0.3333, 0.2401], ["C", 0.6667, 0.6667, 0.2401], ["C", 0.8333, 0.0, 0.2401], ["C", 0.6667, 0.1667, 0.2401], ["C", 0.8333, 0.5, 0.2401], ["C", 0.0, 0.8333, 0.2401], ["C", 0.0, 0.3333, 0.2401], ["H", 0.1667, 0.6667, 0.2641], ["H", 0.3333, 0.0, 0.2641], ["H", 0.1667, 0.1667, 0.2641], ["H", 0.3333, 0.5, 0.2641], ["H", 0.5, 0.8333, 0.2641], ["H", 0.5, 0.3333, 0.2641], ["H", 0.6667, 0.6667, 0.2641], ["H", 0.8333, 0.0, 0.2641], ["H", 0.6667, 0.1667, 0.2641], ["H", 0.8333, 0.5, 0.2641], ["H", 0.0, 0.8333, 0.2641], ["H", 0.0, 0.3333, 0.2641], ["O", 0.2394, 0.3144, 0.8076], ["Al", 0.179, 0.4752, 0.9396], ["Al", 0.2801, 0.9815, 0.6789], ["O", 0.2055, 0.6659, 0.7486], ["Al", 0.8913, 0.8053, 0.8253], ["O", 0.9055, 0.8841, 0.8606], ["O", 0.2659, 0.4118, 0.7452], ["O", 0.9775, 0.7702, 0.7522], ["O", 0.6558, 0.0008, 0.6929], ["O", 0.3774, 0.68, 0.6503], ["O", 0.5372, 0.8115, 0.7927], ["O", 0.4658, 0.8553, 0.8523], ["O", 0.3291, 0.6568, 0.9607], ["Al", 0.3999, 0.3928, 0.8253], ["Al", 0.9861, 0.1377, 0.9393], ["P", 0.8903, 0.0209, 0.7822], ["Al", 0.3339, 0.8389, 0.7338], ["O", 0.9065, 0.3433, 0.7658], ["Al", 0.4969, 0.8404, 0.946], ["Al", 0.4069, 0.5546, 0.6784], ["O", 0.0506, 0.4237, 0.8132], ["Al", 0.844, 0.3173, 0.944], ["O", 0.5083, 0.8928, 0.9098], ["O", 0.4923, 0.4846, 0.9635], ["O", 0.5243, 0.7155, 0.698], ["O", 0.3485, 0.8696, 0.6951], ["O", 0.1647, 0.139, 0.9131], ["Al", 0.0452, 0.7102, 0.9396], ["O", 0.8066, 0.8787, 0.8021], ["O", 0.5288, 0.3413, 0.8118], ["Al", 0.6081, 0.0109, 0.7696], ["Al", 0.7042, 0.4594, 0.827], ["Al", 0.8545, 0.3871, 0.7314], ["O", 0.504, 0.0047, 0.6505], ["O", 0.4844, 0.4755, 0.6516], ["O", 0.8501, 0.1651, 0.9629], ["O", 0.1557, 0.3248, 0.9645], ["O", 0.7587, 0.0803, 0.8736], ["O", 0.7761, 0.0173, 0.76], ["Al", 0.4635, 0.6881, 0.8605], ["Al", 0.1228, 0.7627, 0.7775], ["Al", 0.6469, 0.1562, 0.676], ["O", 0.001, 0.4608, 0.8711], ["O", 0.8893, 0.6621, 0.9618], ["O", 0.5728, 0.0512, 0.8066], ["Al", 0.1822, 0.5089, 0.7315], ["Al", 0.0831, 0.2828, 0.8235], ["Al", 0.1997, 0.8816, 0.8356], ["O", 0.7129, 0.2657, 0.7091], ["O", 0.6695, 0.7021, 0.7556], ["O", 0.6418, 0.8301, 0.9625], ["O", 0.107, 0.9254, 0.6994], ["O", 0.1543, 0.3478, 0.6521], ["O", 0.0056, 0.3012, 0.9198], ["O", 0.3879, 0.3842, 0.699], ["O", 0.274, 0.5858, 0.8713], ["Al", 0.7966, 0.9939, 0.6714], ["Al", 0.3983, 0.3507, 0.9379], ["O", 0.4858, 0.9778, 0.965], ["O", 0.5585, 0.1565, 0.7614], ["Al", 0.9449, 0.8526, 0.6779], ["O", 0.3495, 0.0683, 0.8237], ["O", 0.9764, 0.5844, 0.7877], ["O", 0.7896, 0.3664, 0.8126], ["O", 0.0704, 0.8605, 0.9178], ["Al", 0.2167, 0.295, 0.8878], ["O", 0.3205, 0.1685, 0.9623], ["Al", 0.3644, 0.1432, 0.8605], ["Al", 0.4436, 0.8682, 0.8146], ["Al", 0.4914, 0.8463, 0.6747], ["Al", 0.9103, 0.2712, 0.884], ["O", 0.9602, 0.9946, 0.6523], ["O", 0.7073, 0.3281, 0.9637], ["O", 0.8149, 0.1621, 0.6525], ["O", 0.456, 0.3338, 0.7479], ["O", 0.5228, 0.1444, 0.8737], ["O", 0.6277, 0.304, 0.6529], ["Al", 0.567, 0.2661, 0.7312], ["Al", 0.7992, 0.6373, 0.76], ["O", 0.174, 0.8601, 0.6501], ["P", 0.9332, 0.429, 0.7953], ["O", 0.0538, 0.8389, 0.8114], ["O", 0.6266, 0.7528, 0.8772], ["O", 0.0225, 0.0193, 0.9639], ["O", 0.2085, 0.1616, 0.7282], ["Al", 0.0423, 0.9631, 0.8904], ["O", 0.8226, 0.8891, 0.7014], ["O", 0.1775, 0.8538, 0.9641], ["O", 0.2627, 0.8006, 0.8066], ["O", 0.6574, 0.8563, 0.649], ["O", 0.7542, 0.6294, 0.8065], ["O", 0.7491, 0.4686, 0.7426], ["O", 0.851, 0.6995, 0.6544], ["O", 0.5154, 0.8837, 0.7412], ["Al", 0.1702, 0.0102, 0.9443], ["O", 0.3479, 0.3022, 0.8613], ["O", 0.0108, 0.0221, 0.765], ["O", 0.1442, 0.7294, 0.8627], ["O", 0.2967, 0.4259, 0.9167], ["O", 0.008, 0.4136, 0.7122], ["O", 0.1919, 0.9938, 0.8668], ["O", 0.9342, 0.1394, 0.8051], ["Al", 0.0874, 0.438, 0.6751], ["O", 0.7781, 0.3023, 0.9067], ["Al", 0.1067, 0.9623, 0.7393], ["Al", 0.6341, 0.3253, 0.8923], ["Al", 0.6166, 0.7063, 0.7955], ["P", 0.1389, 0.6014, 0.8783], ["O", 0.4547, 0.1678, 0.6975], ["Al", 0.462, 0.3032, 0.6707], ["P", 0.3227, 0.3179, 0.7315], ["O", 0.0113, 0.4832, 0.9616], ["O", 0.1344, 0.6198, 0.9144], ["O", 0.9026, 0.9973, 0.9104], ["O", 0.3221, 0.1521, 0.6512], ["O", 0.064, 0.2549, 0.8638], ["O", 0.2499, 0.5365, 0.6951], ["Al", 0.5634, 0.0024, 0.879], ["Al", 0.6518, 0.8274, 0.7257], ["O", 0.2472, 0.925, 0.7532], ["Al", 0.4988, 0.1656, 0.7992], ["Al", 0.7756, 0.9196, 0.8816], ["O", 0.4898, 0.5887, 0.827], ["O", 0.7004, 0.4571, 0.8646], ["O", 0.0006, 0.4986, 0.6521], ["O", 0.494, 0.3142, 0.9127]]}, "definitions": "The barrier for holes is the channel's valence edge less the insulator's, and that for electrons is the insulator's conduction edge less the channel's. By our own rule, the glass's valence edge passes over one filled level for every 20 anions, which in oxides usually puts it 0.2 to 0.7 eV under the highest, and with nitrogen can put it further. Its conduction edge passes over up to as many empty levels that are spread over fewer than ten atoms.", "run_times": ["r²SCAN and HSE06 on the channel's crystal (8 atoms): 8 s on 16 vCPUs (Intel Xeon).", "melt, quench and vibrations of the glass with PET-MAD, 6 runs (125 atoms): 2,635 to 2,903 s each on 4 vCPUs (AMD EPYC).", "r²SCAN relaxation of the glass in the DFT code, 6 runs (125 atoms): 137 to 441 s each on 16 vCPUs (AMD EPYC, Intel Xeon).", "levels of the glass in the DFT code, once with HSE06 and twice with dielectric-dependent PBE0, 6 runs (125 atoms): 183 to 365 s each on 16 vCPUs (AMD EPYC, Intel Xeon).", "melt and quench of the insulator on the channel with PET-MAD, 10 runs (294 atoms): 585 to 1,849 s each on 16 vCPUs (AMD EPYC, Intel Xeon).", "r²SCAN relaxation of the stack in the DFT code, 10 runs (390 atoms): 152 to 648 s each on 16 vCPUs (Intel Xeon)."]}